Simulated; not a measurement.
{"title": "The residual resistivity of PdSi (MnP type) with Si on sites of Pd, 6.2 for each 100 of all its sites, which is 12% of its Pd sites", "composition, at.%": {"Si": 56.2, "Pd": 43.8}, "the perfect crystal": "PdSi (MnP type), Pnma (62)", "series": ["The residual resistivity of PdSi (MnP type) with Si on sites of Pd", "The residual resistivity of PdSi (MnP type) with defects, about 6 for each 100 of all the crystal's sites", "The residual resistivity of silicides with Si on sites of the other element, about 6 for each 100 of all the crystal's sites"], "method": "The Kubo–Greenwood formula, summed by our own script on the levels and velocities of plane-wave PAW DFT in VASP 6.6.1, in r²SCAN, PBEsol and LDA, all on structures that PBEsol relaxed at 400 eV on 2×2×2 k-points. Each method has one self-consistent run on each cell, on 8 other inequivalent k-points, at 400 eV, with a Gaussian smearing of 0.1 eV and the PBE PAW datasets Si and Pd. These cells have no spin, since PBEsol, begun with parallel moments, had kept none over 0.15 μB by the end of its relaxation, though its iterations can lose weak ones. A periodic cell conducts perfectly by itself, so each one's conductivity, as a mean over directions, was summed with an added scattering rate η of 0.1 to 0.5 eV (a Lorentzian's half width), and fitted to 1/(ρ + aη) + cη. The result is the cells' mean ρ, and the extrapolation is our own. The atoms are at rest, so it leaves out phonons, as well as grain boundaries, surfaces, spin–orbit coupling and localisation beyond the cell.", "structures found by": "Three supercells of different shapes each had 96 Si and 96 Pd sites. In each, 12 random Pd atoms were replaced by Si. Each cell was shaken and relaxed on the learned potential PET-MAD, and PBEsol then relaxed its atoms and its cell. The disorder is frozen in, and wasn't annealed. We didn't calculate whether the crystal would hold so much, or would hold it in this form, so a real film may instead have other defects, clusters or a second phase.", "our tests": "We compared about 680 of our results with about 3 defects for each 100 sites, in PBEsol, with the dilute limit by another method and program, which they needn't match exactly. In hosts with ample carriers, about 530 defects with no spin gave a median of 0.99 times that limit, with four fifths between 0.78 and 1.22 times, and all between 0.3 and 2.5. Another 70 weak scatterers, whose limit is under 5 µΩ·cm, gave 0.8 to 2.3 times, and 34 that were run with spin 0.2 to 1.9. In semimetals and other hosts with few carriers, 46 gave 0.1 to 3.3 times. That leaves out the cases that we call unresolved and ten whose guests lay in another place, and no larger amount was compared. The functionals share these errors, so their spread is no bound on them.", "lab check": "This method narrowly passed its lab check on crystals. r²SCAN (or PBEsol, for three with moments) was off by a factor of 1.32 on average, where our limit for passing is 1.35, against the measured residual resistivities of 21 crystals with 2 to 26% of vacancies or solutes. It gave 0.6 to 1.3 times the measured value, but 3.5 times for one nitride whose perfect crystal is unstable. It put in the right order all ten pairs that differ only in amount, and whose measured values differ by over 20%. None had interstitials or exchanged atoms, and none was of NiAl, TiN, Ru, Mo, Rh or Ir.", "doubts": ["Some of these results are doubtful; see the notes after them."], "results": {"r²SCAN": {"the residual resistivity, in µΩ·cm": 109, "the same from each cell alone, µΩ·cm": [95.4, 115, 116], "the same from η of 0.2 to 0.6 eV, µΩ·cm": 112, "the same for the perfect crystal, which should give zero, µΩ·cm": 1.4, "states at the Fermi level, per eV and atom": 0.31, "the perfect crystal's states there": 0.26}, "PBEsol": {"the residual resistivity, in µΩ·cm": 106, "the same from each cell alone, µΩ·cm": [95.2, 110, 112], "the same from η of 0.2 to 0.6 eV, µΩ·cm": 108, "the same for the perfect crystal, which should give zero, µΩ·cm": 1.7, "states at the Fermi level, per eV and atom": 0.33, "the perfect crystal's states there": 0.27}, "LDA": {"the residual resistivity, in µΩ·cm": 106, "the same from each cell alone, µΩ·cm": [95.5, 110, 112], "the same from η of 0.2 to 0.6 eV, µΩ·cm": 108, "the same for the perfect crystal, which should give zero, µΩ·cm": 1.7, "states at the Fermi level, per eV and atom": 0.33, "the perfect crystal's states there": 0.27}}, "the methods' range, as % of their mean": 3, "the resistivity over the number of defects for each 100 of all the sites, µΩ·cm": {"r²SCAN": 17, "PBEsol": 17, "LDA": 17}, "each element's rough share of the states at the Fermi level within the atoms' spheres, in r²SCAN, %": {"Si": 33, "Pd": 67}, "the relaxed cells, in PBEsol": {"density, g/cm³": 7.0, "the perfect crystal's density, g/cm³": 7.69, "swelling over the perfect crystal with as many sites, % by volume (unsure by 0.5 points or more)": 1.8, "the largest principal strain of any cell against the perfect crystal, at equal volumes, % (unsure by up to 2 points)": 3.7, "rms move of the atoms from their sites, Å": 0.15, "shortest and typical distance from an atom of the first element to the nearest of the second, Å": {"Pd–Pd": [2.75, 2.81], "Pd–Si": [2.37, 2.43], "Si–Si": [2.37, 2.56]}}, "the first cell": {"vectors, Å": [[5.441, -0.013, -12.31], [10.822, 7.061, 6.136], [5.449, -14.172, -0.011]], "atoms, Å": [["Si", 6.37, 0.9, -8.76], ["Si", 9.95, 2.62, -9.69], ["Si", 9.13, 0.88, -6.62], ["Si", 7.18, -11.54, 0.43], ["Si", 11.87, -9.8, -8.77], ["Si", 9.85, -8.03, 2.44], ["Si", 14.67, -9.89, -6.54], ["Si", 7.26, -8.1, 0.4], ["Si", 16.25, -8.03, -7.57], ["Si", 6.39, -6.22, -2.45], ["Si", 9.92, -4.59, -3.62], ["Si", 9.1, -6.27, -0.69], ["Si", 7.17, -4.42, -5.78], ["Si", 5.47, -6.2, -4.71], ["Si", 12.02, -6.4, -8.82], ["Si", 9.84, -4.38, 2.61], ["Si", 14.49, -6.15, -6.68], ["Si", 7.22, -4.37, 0.37], ["Si", 8.15, -6.19, 1.59], ["Si", 6.47, -2.61, -2.62], ["Si", 9.84, -0.84, -3.51], ["Si", 9.05, -2.67, -0.53], ["Si", 7.24, -0.83, -5.74], ["Si", 8.17, -2.67, -4.48], ["Si", 11.74, -2.74, -8.86], ["Si", 9.87, -0.91, 2.57], ["Si", 14.43, -2.72, -6.61], ["Si", 7.22, -0.86, 0.47], ["Si", 13.57, -0.91, -7.94], ["Si", 6.38, 0.9, -2.63], ["Si", 9.99, 2.56, -3.48], ["Si", 9.13, 0.91, -0.43], ["Si", 12.66, -11.52, -5.7], ["Si", 11.83, 0.91, -8.8], ["Si", 9.91, 2.59, 2.64], ["Si", 14.5, 0.85, -6.57], ["Si", 7.28, 2.57, 0.38], ["Si", 11.87, -9.77, -2.64], ["Si", 15.41, -7.98, -3.63], ["Si", 9.14, 4.43, -0.65], ["Si", 12.69, -8.06, -5.68], ["Si", 11.89, -9.84, 3.48], ["Si", 15.24, -7.92, 2.6], ["Si", 14.55, 4.41, -6.75], ["Si", 12.68, -7.98, 0.36], ["Si", 8.18, 4.38, 1.65], ["Si", 11.79, -6.26, -2.63], ["Si", 15.29, -4.41, -3.57], ["Si", 14.5, -6.21, -0.52], ["Si", 12.36, -4.47, -5.7], ["Si", 11.72, -6.24, 3.43], ["Si", 15.15, -4.44, 2.6], ["Si", 19.84, -6.24, -6.58], ["Si", 12.59, -4.42, 0.43], ["Si", 13.49, -4.43, 4.42], ["Si", 11.76, -2.68, -2.61], ["Si", 15.3, -0.97, -3.59], ["Si", 14.48, -2.7, -0.51], ["Si", 12.6, -0.97, -5.62], ["Si", 11.78, -2.57, 3.48], ["Si", 15.35, -1.0, 2.65], ["Si", 14.45, -2.65, 5.73], ["Si", 12.62, -0.9, 0.39], ["Si", 11.82, 0.81, -2.59], ["Si", 15.25, 2.66, -3.64], ["Si", 14.67, 0.78, -0.5], ["Si", 12.7, 2.54, -5.69], ["Si", 13.54, 2.64, -1.68], ["Si", 11.89, 0.85, 3.52], ["Si", 4.4, -4.35, -3.5], ["Si", 3.66, -6.22, -0.4], ["Si", 12.63, 2.66, 0.64], ["Si", 2.71, -4.36, -1.62], ["Si", 11.99, 4.39, -2.55], ["Si", 15.25, 6.18, -3.59], ["Si", 14.4, 4.46, -0.34], ["Si", 17.91, -7.96, -5.7], ["Si", 13.72, 4.41, -4.46], ["Si", 13.5, 6.22, -1.78], ["Si", 11.74, 4.53, 3.57], ["Si", 4.48, -0.83, -3.51], ["Si", 3.61, -2.52, -0.42], ["Si", 12.52, 6.24, 0.55], ["Si", 17.15, -6.11, -2.66], ["Si", 9.91, -11.52, -9.69], ["Si", 9.09, -13.23, -6.61], ["Si", 18.02, -4.42, -5.6], ["Si", 6.36, -13.23, -2.63], ["Si", 9.94, -11.54, -3.56], ["Si", 3.68, 0.92, -0.44], ["Si", 7.2, -11.52, -5.72], ["Si", 17.19, -2.73, -2.69], ["Si", 9.96, -8.01, -9.68], ["Si", 9.11, -9.76, -6.61], ["Si", 18.04, -0.92, -5.71], ["Si", 6.36, -9.8, -2.62], ["Si", 9.9, -8.1, -3.54], ["Si", 9.12, -9.79, -0.48], ["Si", 7.14, -8.09, -5.71], ["Si", 6.36, -6.21, -8.71], ["Si", 9.92, -4.45, -9.9], ["Si", 9.12, -6.33, -6.61], ["Si", 7.19, -4.45, -11.64], ["Si", 10.84, -4.62, -7.64], ["Si", 6.38, -2.6, -8.81], ["Si", 9.92, -0.85, -9.72], ["Si", 9.16, -2.64, -6.79], ["Si", 1.76, -0.81, 0.47], ["Pd", 10.87, -13.26, -11.15], ["Pd", 10.87, 2.59, -7.29], ["Pd", 8.18, 0.92, -10.4], ["Pd", 13.59, -11.54, -8.07], ["Pd", 10.92, -9.79, -11.13], ["Pd", 8.21, -9.83, 1.89], ["Pd", 13.68, -8.14, -7.96], ["Pd", 10.77, -4.44, -1.22], ["Pd", 8.08, -6.25, -4.34], ["Pd", 8.09, -4.47, -2.0], ["Pd", 5.5, -6.27, 1.17], ["Pd", 16.31, -4.42, -7.44], ["Pd", 13.47, -4.41, -8.02], ["Pd", 5.46, -2.58, -4.94], ["Pd", 10.79, -0.94, -1.16], ["Pd", 8.1, -0.78, -1.85], ["Pd", 5.47, -2.58, 1.11], ["Pd", 16.24, -0.88, -7.38], ["Pd", 8.16, -2.66, 1.87], ["Pd", 5.47, 0.86, -5.0], ["Pd", 10.86, 2.63, -1.11], ["Pd", 8.2, 0.92, -4.26], ["Pd", 8.13, 2.62, -1.95], ["Pd", 5.5, 0.89, 1.16], ["Pd", 10.89, 2.63, 4.93], ["Pd", 8.22, 0.87, 1.91], ["Pd", 13.56, 2.58, -8.03], ["Pd", 10.93, -9.8, -5.0], ["Pd", 16.28, -7.95, -1.22], ["Pd", 13.71, -9.78, -4.25], ["Pd", 13.57, -7.96, -2.01], ["Pd", 10.95, -9.8, 1.16], ["Pd", 10.74, 6.27, 4.97], ["Pd", 13.45, -7.96, 4.29], ["Pd", 10.9, -6.44, -4.96], ["Pd", 16.2, -4.43, -1.17], ["Pd", 13.6, -6.22, -4.33], ["Pd", 13.48, -4.49, -1.95], ["Pd", 10.78, -6.17, 1.13], ["Pd", 5.37, -11.52, -1.2], ["Pd", 13.54, -6.24, 1.81], ["Pd", 10.76, -2.63, -4.9], ["Pd", 16.22, -1.02, -1.27], ["Pd", 13.54, -2.77, -4.27], ["Pd", 13.5, -0.97, -1.95], ["Pd", 10.87, -2.69, 1.12], ["Pd", 5.39, -8.03, -1.14], ["Pd", 13.57, -2.59, 1.84], ["Pd", 13.52, -0.89, 4.25], ["Pd", 10.92, 0.82, -4.99], ["Pd", 5.34, -4.3, -7.45], ["Pd", 13.61, 0.77, -4.22], ["Pd", 10.93, 0.87, 1.2], ["Pd", 5.38, -4.37, -1.2], ["Pd", 13.67, 0.78, 1.8], ["Pd", 11.05, 4.28, -4.82], ["Pd", 5.37, -0.88, -7.37], ["Pd", 10.81, 4.42, 1.22], ["Pd", 5.4, -0.87, -1.18], ["Pd", 13.55, 4.54, 1.97], ["Pd", 2.66, -0.77, -1.89], ["Pd", 16.29, -6.12, -5.02], ["Pd", 10.85, -11.53, -7.33], ["Pd", 18.99, -6.21, -4.23], ["Pd", 8.11, -11.48, -8.07], ["Pd", 16.26, -6.16, 1.15], ["Pd", 10.87, -11.51, -1.19], ["Pd", 8.18, -13.23, -4.25], ["Pd", 8.13, -11.54, -1.91], ["Pd", 16.28, -2.67, -5.08], ["Pd", 10.88, -8.09, -7.33], ["Pd", 19.02, -2.64, -4.23], ["Pd", 8.12, -8.0, -8.05], ["Pd", 16.27, -2.75, 1.16], ["Pd", 10.83, -8.05, -1.16], ["Pd", 8.17, -9.83, -4.25], ["Pd", 8.1, -8.07, -1.97], ["Pd", 16.32, 0.83, -4.99], ["Pd", 8.2, -6.27, -10.33], ["Pd", 8.2, -4.52, -8.04], ["Pd", 16.41, 4.45, -5.09], ["Pd", 10.91, -0.92, -7.4], ["Pd", 8.24, -2.63, -10.34], ["Pd", 8.12, -0.81, -8.09]]}, "notes_on_the_results": {"doubts": ["A cell changed its shape by 4%, which a film's surroundings might not allow."]}, "run_times": ["relaxations with the learned potential PET-MAD, and not DFT, 4 runs (192 atoms): 26 to 585 s each on 4 vCPUs (AMD EPYC, Intel Xeon).", "PBEsol test for moments, in VASP, 4 runs (192 atoms): 823 to 1,352 s each on 32 vCPUs (AMD EPYC, Intel Xeon).", "PBEsol relaxation, in VASP, 5 runs (192 atoms): 1,112 to 3,448 s each on 32 vCPUs (AMD EPYC, Intel Xeon).", "r²SCAN single point with optical matrix elements, in VASP, 6 runs (192 atoms): 1,466 to 2,359 s each on 32 vCPUs (AMD EPYC).", "PBEsol single point with optical matrix elements, in VASP, 6 runs (192 atoms): 890 to 1,923 s each on 32 vCPUs (AMD EPYC, Intel Xeon).", "LDA single point with optical matrix elements, in VASP, 6 runs (192 atoms): 1,053 to 2,456 s each on 32 vCPUs (AMD EPYC, Intel Xeon)."]}